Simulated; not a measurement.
{"formula": "TaNb14Pd", "space_group": "Cmmm", "property": "orbital make-up of the electronic states", "method": {"name": "r²SCAN, with Löwdin's projections of the states", "program": "our DFT code", "known_error": "In our tests on 61 crystals, our DFT code and VASP agreed within 0.05 eV on a centre and 1 point on a share nine times in ten, but another choice of orbitals often changes a share by 10 to 60% of itself, and typically moves a centre by 0.1 eV, or by 0.3 for an early metal's d and 0.7 for a metal's p."}, "notes": ["Our DFT code projects the states on free atoms' orbitals, made orthogonal by Löwdin's method, and our own script averages over energy, so counts and shares are approximate.", "A shell's centre is the mean energy of the middle 80% of its filled states, over all its element's atoms, and its marks are the means around their 10% and 90% points. Its count includes its share of the bonds, so a formally empty shell has one too.", "Energies are from the Fermi level, and states are counted down to −12 eV, or −17 for Ta 5d and Nb 4d. A shell may have gaps between its marks, so its centre is a mean and needn't be a level. Weight in a distant band can pull a mark far out, and the centre too.", "Densities of states are of both spins, and are converged to about 5%, except beside narrow peaks and in dips. Those at the Fermi level are averaged over about 0.1 eV, so beside a steep edge they take in its tail.", "The rest of the states lies in shells that aren't named, such as most elements' outer s, or in no orbital, as between the atoms. Most metals' empty p shells aren't projected on, so their neighbours' counts and shares take in part of that weight.", "These states are calculated without spin–orbit coupling, which would split Ta 5d."], "structure": {"cell": {"a": 6.578, "b": 9.46, "c": 9.133}, "sites": [["Ta", "2a", 0, 0, 0], ["Nb", "2c", 0.5, 0, 0.5], ["Nb", "2d", 0, 0, 0.5], ["Nb", "4e", 0.25, 0.25, 0], ["Nb", "4f", 0.25, 0.25, 0.5], ["Nb", "8n", 0, 0.2498, 0.2465], ["Nb", "8o", 0.2465, 0, 0.2506], ["Pd", "2b", 0.5, 0, 0]], "relaxed_in": "r²SCAN", "starting_structure": "a calculated one from the Alexandria database"}, "values": {"filled_shells": {"Ta 5d": {"electrons_per_atom": 4.0, "centre_eV": -1.66, "lower_mark_eV": -3.5, "upper_mark_eV": -0.3}, "Nb 4d": {"electrons_per_atom": 4.2, "centre_eV": -1.71, "lower_mark_eV": -3.5, "upper_mark_eV": -0.3}, "Pd 4d": {"electrons_per_atom": 9.1, "centre_eV": -3.91, "lower_mark_eV": -4.4, "upper_mark_eV": -2.1}}, "states_at_the_fermi_level_per_eV_per_atom": 1.07, "mean_states_per_eV_per_atom_in_ranges_from_the_fermi_level": {"−1.5 to 0 eV": 1.37, "−0.3 to 0 eV": 1.36, "0 to 0.3 eV": 0.9, "0 to 1.5 eV": 0.67}, "shares_at_the_fermi_level_percent": {"Nb 4d": 79, "Ta 5d": 6, "Pd 4d": 1, "the rest": 14}, "states_at_the_fermi_level_per_eV_per_atom_of_its_element": {"Ta 5d": 1.01, "Nb 4d": 0.96, "Pd 4d": 0.25}}, "ground_state": {"method": "r²SCAN", "program": "our DFT code", "energy_above_hull_meV_per_atom": 21, "magnetic_order": "none"}, "notes_on_the_results": {"notes": ["Within 1.5 eV of the Fermi level the density of states, per eV and atom and averaged over about 0.1 eV, is highest (1.65) at the lower end of that range. Within 1.5 eV of the Fermi level it is lowest (0.43) at +1.35 eV."]}, "run_times": {"this_property": ["Our DFT code, r²SCAN single point with density of states (16 atoms, 196 k-points, 1,152-point k-mesh for the density of states): 48 s on 16 vCPUs (AMD EPYC)."]}}